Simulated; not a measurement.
{"formula": "Fe2TaIn", "space_group": "Fm-3m", "property": "optical response and colour of a metal", "method": {"name": "r²SCAN", "program": "dft", "known_error": "In our tests on 21 metals, its reflectance near 633 nm missed the measured one by 4 percentage points in the median, but by 19 to 28 in copper, TiN and AuAl₂, and in an earlier test by 38 in VN."}, "notes": ["The spectrum is that of independent particles, without local fields or spin–orbit coupling. The free electrons' damping isn't calculated, but taken as 0.1 eV. The transitions between bands are smeared by 0.1 eV, and their lifetimes, which would smooth peaks and dips, are left out.", "A reflectance is a flat surface's at normal incidence, and the colour is that of its mirror reflection in daylight. They and ε are means over polarisations. The film is free-standing and has that mean ε, and the sunlight is AM1.5G. The sphere is far smaller than the wavelength, and a value for a range is a mean over photon energy. The dip is the lowest clear local minimum from 390 to 750 nm, and its place is only rough.", "These are the figures of the magnetic order that is given, and can change much with that order. The plasma energy and colour can be far off if the moments are false. Its magnetic order, with its orbitals, has less symmetry than the structure, and so adds to any difference between polarisations. Domains, or warmth, would average that part out.", "The lowest plasmon is taken as the first energy at which ε₁ rises through zero with an ε₂ under 2, or under 5 if that zero is sharp. The strongest peak of energy loss can lie far higher. Over 8 eV ε₁ often grazes zero, so the plasmon can be many eV wide, and another zero could have counted. Its energy hasn't been tested against measurement.", "The remaining notes are on the crystal's structure and ground state.", "r²SCAN puts the magnetic metals Cr, Fe and Co too low in energy beside many of their compounds, so one that has been made can seem unstable, most of all where that element is among its competing phases.", "r²SCAN can give a metal moments that are too large, or that the real one lacks, and can choose the wrong order."], "caution": "The crystal's structure or ground state is in some doubt; see the notes after the results.", "structure": {"cell": {"a": 6.215}, "sites": [["Fe", "8c", 0.25, 0.25, 0.25], ["Ta", "4a", 0, 0, 0], ["In", "4b", 0.5, 0.5, 0.5]], "relaxed_in": "r²SCAN", "starting_structure": "a calculated one from the Open Quantum Materials Database"}, "values": {"unscreened_plasma_energy_of_free_electrons_eV": 3.1, "polarisation_of_plasmon_and_onset": "in the direction in which the crystal conducts best", "lowest_plasmon_eV": 16.23, "interband_onset_eV": null, "reflectance_percent": {"450 nm": 47, "550 nm": 46, "633 nm": 51, "650 nm": 52}, "permittivity_at_633_nm": {"ε1": 3.1, "ε2": 17}, "dip_in_reflectance": {"wavelength_nm": 510, "reflectance_percent": 43}, "interband_ε2": {"0.5 eV": 54, "0.75 eV": 40, "1 eV": 30, "1.25 eV": 27, "1.5 eV": 27, "2 eV": 17, "3 eV": 23, "5 eV": 8.8}, "colour_CIELAB": {"L*": 74, "a*": 5, "b*": -1, "C*": 6}, "sunlight_absorbed_by_an_opaque_piece_percent": 46, "daylight_through_a_10_nm_film_percent": 29, "width_of_hyperbolic_range_eV": null, "absorption_of_a_small_sphere_in_water_um2_per_um3": {"400 to 700 nm": 12, "700 to 1350 nm": 4.6}, "mean_interband_ε2_from_800_to_2500_nm": 34}, "ground_state": {"method": "r²SCAN", "program": "dft", "energy_above_hull_meV_per_atom": 101, "magnetic_order": "antiferromagnetic"}, "notes_on_the_results": {"notes": ["The free electrons' plasma energy is 3.10 eV (3.5 along a, 3.5 along b and 2.1 along c). The plasmon is given for light polarised in the direction in which the crystal conducts best. That polarisation's ε₁ first rises through zero at 1.04 eV, but with an ε₂ of 31 that is too damped to count as a plasmon. The lowest zero that is sharp, or has little loss, is the plasmon at 16.23 eV.", "Up to 8 eV, the mean ε₂ of the transitions between bands has local peaks of 23 at 3.0 eV and 9.3 at 6.2 eV. For light polarised in the direction in which the crystal conducts best, the ε₂ of the transitions between bands is already over 1 at 0.3 eV, the lowest energy that is looked at, so no onset is given. A clear window, in which it stays under 1 just above the plasmon, is looked for only where the plasmon lies under 5 eV.", "At 633 nm, by axis, ε is −1.2 + 18i along a, −1.2 + 18i along b and 12 + 17i along c. Depending on the polarisation, the reflectance runs from 45 to 53%, a contrast of 8 points.", "Between 0.5 and 5 eV, a small sphere of it in water absorbs with its most prominent peak at 2.29 eV, where its cross-section for each volume is 13 μm² per μm³ and ε is 1.7 + 13i for the polarisation that absorbs most. By 5 eV that cross-section has risen further, to 57. The sphere's plasmon needs ε₁ near −3.5 and a small ε₂.", "From 0.3 eV, the lowest energy that is looked at, to 1.03 eV, ε₁ is negative for one polarisation and positive for another, and that is the widest of several such stretches. But to count as hyperbolic it has to be larger in size than ε₂ in both, and no such range is 0.05 eV wide. Within that stretch it comes nearest at 0.37 eV, where ε is −27 + 86i along a and 15 + 47i along c.", "The order of its spins splits polarisations that the structure makes alike, so its contrast between polarisations and any hyperbolic range may owe something to that order, and aren't given as values.", "The remaining notes are on the crystal's structure and ground state.", "In its magnetic order, a distortion strains the crystal by up to 0.9%, which is averaged out in the structure that is given."]}, "run_times": {"this_property": ["r²SCAN single point with independent-particle optics (8 atoms, 720 k-points, 180-point k-mesh for the optics, 127 bands, k·p interpolation between the k-points, spin-polarised): 3.1 min on 4 vCPUs (Intel Xeon)."]}}